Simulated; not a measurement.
{"formula": "CaTiN2", "space_group": "Pmmn", "property": "effective masses", "method": {"name": "r²SCAN without spin–orbit coupling or phonons, as the bare bands' conductivity masses, averaged over each edge's carriers at 300 K", "program": "The DFT code and BoltzTraP2 26.3.1"}, "notes": ["A carrier's mass is the harmonic mean over directions.", "The distance to the next band is the least at one k-point, among the states within 0.1 eV of the edge.", "Values are capped at 50 mₑ. A heavier mass is only rough, and the interpolation's noise can make it far too light."], "caution": "Some of these results are doubtful; see the notes after them.", "structure": {"origin_choice": 2, "cell": {"a": 3.633, "b": 3.905, "c": 7.531}, "sites": [["Ca", "2a", 0.25, 0.25, 0.1503], ["Ti", "2a", 0.25, 0.25, 0.5926], ["N", "2a", 0.25, 0.25, 0.8361], ["N", "2b", 0.25, 0.75, 0.5249]], "relaxed_in": "r²SCAN", "starting_structure": "a measured one from the Crystallography Open Database"}, "values": {"electron_mass_mₑ": 0.36, "electron_masses_by_direction_mₑ": {"along a": 0.22, "along b": 0.28, "along c": "over 50"}, "electron_density_of_states_mass_mₑ": 1.2, "effective_density_of_conduction_states_at_300_K_per_cm3": 3.1e+19, "conduction_bottom_at": "Γ", "distance_to_the_next_conduction_band_eV": 1.72, "hole_mass_mₑ": 0.65, "hole_masses_by_direction_mₑ": {"along b": 0.49, "along a": 0.54, "along c": 1.5}, "hole_density_of_states_mass_mₑ": 0.68, "effective_density_of_valence_states_at_300_K_per_cm3": 1.4e+19, "valence_top_at": "Γ", "distance_to_the_next_valence_band_eV": 0.03}, "ground_state": {"method": "r²SCAN", "program": "dft", "energy_above_hull_meV_per_atom": 0, "magnetic_order": "none"}, "notes_on_the_results": {"notes": ["Electrons, whose edge lies at Γ: 0.22 mₑ along a, 0.28 along b and 3600 along c, with a harmonic mean of 0.36. Their density-of-states mass, with all bands and valleys, is 1.16 mₑ. At the edge's own wavevector, the next band lies 1.77 eV higher. Among the states within 0.1 eV of the edge, that vertical distance falls to about 1.72 eV.", "The gap of these bands, 1.09 eV, is well under HSE06's with spin–orbit coupling, 1.84, so a light band's mass is probably too light.", "The remaining notes are on the crystal's structure and ground state.", "At its size, the gap in r²SCAN is typically 20 to 40% too narrow, by our tests, and can be under half the real one."], "on_the_method": {"known_error": "These bands' gap is far from HSE06's, which our tests don't cover, and a light band's mass can then be off by a factor of two or more."}}, "run_times": {"this_property": ["r²SCAN single point with band energies, 5 runs (8 atoms, 100 k-points): from 4 s (bands at 100 k-points) to 14 s (bands at 209 k-points) on 4 vCPUs, summing to 34 s.", "r²SCAN single point with band energies, 2 runs (8 atoms, 100 k-points, bands at 320 k-points): 3 to 4 s each on 16 vCPUs (AMD EPYC).", "BoltzTraP2, band interpolation and Boltzmann transport (8 atoms, 3 bands, 593 irreducible k-points): 26 s on 4 vCPUs (Intel Xeon).", "Together these used 5.9 vCPU-minutes."]}}